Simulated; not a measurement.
{"formula": "MgPd", "space_group": "Pm-3m", "property": "electron–phonon coupling and superconductivity", "method": {"name": "An attempt at harmonic phonons and their coupling to the electrons by linear response in r²SCAN, without spin–orbit coupling, and then at the isotropic Eliashberg equations, with an assumed μ* of 0.13, the conventional value (arXiv:cond-mat/9604124), which we take at the phonons' root mean square energy", "program": "dft", "known_error": "In our tests, several metals that have been made had an imaginary phonon in PBEsol, and of the 48 that didn't, three had one in r²SCAN."}, "notes": ["The DFT code relaxed the crystal again in r²SCAN, where its volume is the same. Linear response gave its harmonic phonons and their coupling to the electrons, on a mesh that stands for a supercell 18 Å wide. The electrons' smearing of 0.4 eV, with which the phonons were calculated, can hide a weak charge-density wave. For the sums over the Fermi surface, the phonons and their coupling were interpolated onto a much denser mesh."], "caution": "Some of these results are doubtful; see the notes after them.", "structure": {"cell": {"a": 3.155}, "sites": [["Mg", "1a", 0, 0, 0], ["Pd", "1b", 0.5, 0.5, 0.5]], "relaxed_in": "r²SCAN", "starting_structure": "a measured one from the Crystallography Open Database"}, "values": {"electron_phonon_coupling_lambda": null, "superconducting_temperature_K": null}, "ground_state": {"method": "r²SCAN", "program": "dft", "energy_above_hull_meV_per_atom": 0, "magnetic_order": "none"}, "notes_on_the_results": {"notes": ["No value is given. Its phonons are real at the calculated wavevectors but come out imaginary between them, as they do in a crystal that is nearly unstable, or on a mesh that is too coarse. One such is 1.0i meV, at q = (0.08, 0.08, 0) in the reciprocal axes of the cell that is given, which may be a real instability or the interpolation's fault. There were 6 runs, in which the phonons' mesh, the k-points and the Fermi surface's mesh stood for supercells of the following widths. At 13, 40 and 98 Å, some phonons came out imaginary between the calculated wavevectors, and λ was 0.20. At 16, 32 and 114 Å, the same happened. At 18, 36 and 116 Å, some phonons came out imaginary between the calculated wavevectors, and λ was 0.21. At 22, 44 and 109 Å, some phonons came out imaginary between the calculated wavevectors. At 27, 55 and 109 Å, the same happened. At 31, 31 and 116 Å, the same happened. No larger mesh was tried, by our limits on a calculation's memory and time. The last run that gave numbers is the one at 18, 36 and 116 Å.", "The run's numbers follow all the same. They may be far off.", "Coupling: λ = 0.21, with 0.39 states per eV per atom at r²SCAN's Fermi level. The phonons that couple have a logarithmic mean of 11.1 meV and a root mean square of 18.0 meV, so λ⟨ω²⟩ = 68 meV². That product goes inversely as the mass of the atoms that move, so it weighs light atoms most, and compares the strength of scattering only between crystals of like masses. The highest phonon is 39.1 meV.", "Phonons under 12.6 meV give half of λ. By wavevector, the 26% of the zone that couples most strongly gives half. The three lowest of the 6 branches give 81%. By the atoms that move, Mg gives 0.05 and Pd gives 0.16.", "Transition: the isotropic Eliashberg equations give none down to 0.1 K with an assumed repulsion of μ* = 0.13, or even 0.10.", "The coupling makes the electrons 1 + λ = 1.21 times as heavy, and with that their heat capacity over the temperature is γ = 2.20 mJ/(mol K²) per formula unit. The bands alone give a plasma energy of E = 7.8 eV and a Fermi speed of v = 0.98 × 10⁶ m/s, in the mean over directions. With no isotropic transition, no gap, penetration depth or coherence length is given.", "With an eighth of the points on the mesh for the Fermi surface, λ comes out 2% higher. The full mesh's density of states is within 3% of the converged one. These numbers are from the run at 18, 36 and 116 Å. The usual correction of the interpolated phonons, from the Fermi surface's mesh, couldn't be had, so they are interpolated plainly, which can put λ a fifth or more off."]}, "run_times": {"this_property": ["r²SCAN single point (2 atoms, 7×7×7 k-mesh): 4 s on 4 vCPUs (AMD EPYC).", "r²SCAN relaxation, 2 runs (2 atoms, 2 steps): 6 s (2,916 k-points) and 7 s (6,912 k-points) on 4 vCPUs (AMD EPYC).", "r²SCAN DFPT electron–phonon coupling with its ground state, Boltzmann resistivity and Eliashberg equations, 3 runs (2 atoms): from 4.4 min (1,458 k-points, 54-point q-mesh, 21,296-point fine k- and q-mesh) to 13 min (1,024 k-points, 128-point q-mesh, 35,152-point fine k- and q-mesh) on 16 vCPUs (AMD EPYC), summing to 27 min.", "r²SCAN DFPT electron–phonon coupling with its ground state, Boltzmann resistivity and Eliashberg equations, stopped early after an imaginary phonon (2 atoms, 2,048 k-points, 256-point q-mesh): 36 min on 16 vCPUs (AMD EPYC).", "r²SCAN DFPT electron–phonon coupling with its ground state, Boltzmann resistivity and Eliashberg equations, stopped early after an imaginary phonon, 2 runs (2 atoms): 56 min (686 k-points, 686-point q-mesh) and 61 min (4,000 k-points, 500-point q-mesh) on 60 vCPUs (Intel Xeon).", "Together these used 133 vCPU-hours."]}}